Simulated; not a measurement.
{"formula": "HfSe2", "space_group": "P-3m1", "property": "effective masses", "method": {"name": "r²SCAN+rVV10 without spin–orbit coupling or phonons, as the bare bands' conductivity masses, averaged over each edge's carriers at 300 K", "program": "The DFT code and BoltzTraP2 26.3.1", "known_error": "In our tests against HSE06 with spin–orbit coupling, r²SCAN's mean masses were 8% off for the electrons of 12 semiconductors and 13% off for the holes of nine, which were mostly too light."}, "notes": ["A carrier's mass is the harmonic mean over directions.", "The distance to the next band is the least at one k-point, among the states within 0.1 eV of the edge.", "Spin–orbit coupling splits a degenerate valence top, and can make the holes' density-of-states mass lighter.", "The remaining notes are on the crystal's structure and ground state.", "With spin–orbit coupling a gap in r²SCAN+rVV10 is usually too narrow, so it needn't be nearer the real one than the gap without."], "caution": "The crystal's structure or ground state is in some doubt; see the notes after the results.", "structure": {"cell": {"a": 3.752, "c": 6.207}, "sites": [["Hf", "1a", 0, 0, 0], ["Se", "2d", "1/3", "2/3", 0.2511]], "relaxed_in": "r²SCAN+rVV10", "starting_structure": "a calculated one from the Materials Project"}, "values": {"electron_mass_mₑ": 0.52, "electron_masses_by_direction_mₑ": {"in the ab plane": 0.38, "along c": 1.8}, "electron_density_of_states_mass_mₑ": 1.8, "effective_density_of_conduction_states_at_300_K_per_cm3": 5.9e+19, "conduction_bottom_at": "L", "distance_to_the_next_conduction_band_eV": 2.56, "hole_mass_mₑ": 0.51, "hole_masses_by_direction_mₑ": {"in the ab plane": 0.7, "along c": 0.33}, "hole_density_of_states_mass_mₑ": 1.9, "effective_density_of_valence_states_at_300_K_per_cm3": 6.8e+19, "valence_top_at": "Γ", "distance_to_the_next_valence_band_eV": 0.0}, "ground_state": {"method": "r²SCAN+rVV10", "program": "dft", "energy_above_hull_meV_per_atom": 0, "magnetic_order": "none"}, "notes_on_the_results": {"notes": ["Two bands meet at the valence top.", "The remaining notes are on the crystal's structure and ground state.", "At its size, the gap in r²SCAN+rVV10 is typically 20 to 40% too narrow, by our tests, and can be under half the real one."]}, "run_times": {"this_property": ["r²SCAN+rVV10 single point with band energies, 6 runs (3 atoms, 320 k-points): from 5 s (bands at 1 k-point) to 24 s (bands at 320 k-points) on 4 vCPUs (Intel Xeon), summing to 75 s.", "BoltzTraP2, band interpolation and Boltzmann transport (3 atoms, 4 bands, 586 irreducible k-points): 13 s on 4 vCPUs (AMD EPYC).", "Together these used 5.9 vCPU-minutes."]}}